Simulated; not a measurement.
{"formula": "Na3AlP2", "space_group": "Ibam", "property": "Seebeck coefficient against doping and temperature", "of": {"carriers": "holes"}, "method": {"name": "Boltzmann equation at a constant relaxation time, on r²SCAN's bands with spin–orbit coupling", "program": "The DFT code and BoltzTraP2 26.3.1", "known_error": "In our only tests with gaps over 1 eV in r²SCAN, on three oxides and TiCoSb, whose gaps reach 2.2 eV, it fell short of all 14 measured coefficients, typically by a third."}, "notes": ["BoltzTraP2 interpolated the bands from 295 k-points that symmetry leaves distinct, and misses further points near the edges by about 2 meV.", "Each mass is that of one parabolic band with as many holes and the same conductivity or Seebeck coefficient.", "The values without an axis are for grains of all orientations side by side.", "While one sign of carrier conducts, the coefficient depends on how the relaxation time changes with energy, and not on its length. The second set of values has scattering in proportion to the density of states, which in doped crystals missed measurements by more, nearly always falling short, and sometimes had the wrong sign.", "Doping only moves the Fermi level in the static crystal's bands, which is crude at 10²¹ per cm³. Phonon drag and polarons are left out, and whether the crystal can be so doped or so heated isn't calculated.", "The remaining notes are on the crystal's structure and ground state.", "The gap in r²SCAN is typically 20 to 30% too narrow, by our tests."], "caution": "Some of these results are doubtful; see the notes after them.", "structure": {"cell": {"a": 6.758, "b": 13.198, "c": 6.003}, "sites": [["Na", "4a", 0, 0, 0.25], ["Na", "8j", 0.1881, 0.3091, 0], ["Al", "4b", 0.5, 0, 0.25], ["P", "8j", 0.1975, 0.6013, 0]], "relaxed_in": "r²SCAN", "starting_structure": "a measured one from the Crystallography Open Database"}, "values": {"net_doping_per_cm3": [1e+18, 1e+19, 1e+20, 1e+21], "seebeck_coefficient_microvolt_per_K": {"300 K": [682, 484, 288, 108], "600 K": [756, 558, 360, 167], "900 K": [790, 592, 393, 195]}, "seebeck_coefficient_with_scattering_by_density_of_states_microvolt_per_K": {"300 K": [643, 446, 252, 80], "600 K": [717, 519, 321, 130], "900 K": [754, 556, 357, 161]}, "seebeck_coefficient_by_axis_microvolt_per_K": {"a": {"300 K": [658, 460, 264, 89], "600 K": [729, 530, 332, 141], "900 K": [768, 570, 372, 177]}, "b": {"300 K": [732, 534, 334, 115], "600 K": [761, 563, 363, 154], "900 K": [780, 582, 383, 180]}, "c": {"300 K": [685, 487, 290, 112], "600 K": [763, 565, 367, 175], "900 K": [796, 598, 399, 201]}}, "conductivity_over_relaxation_time_1e18_per_ohm_m_s": {"300 K": [0.017, 0.17, 1.7, 18], "600 K": [0.017, 0.17, 1.7, 17], "900 K": [0.016, 0.16, 1.6, 15]}, "conductivity_over_relaxation_time_by_axis_1e18_per_ohm_m_s": {"a": {"300 K": [0.012, 0.12, 1.2, 10], "600 K": [0.0098, 0.098, 0.97, 8.5], "900 K": [0.0079, 0.079, 0.78, 7.0]}, "b": {"300 K": [0.0037, 0.038, 0.4, 5.8], "600 K": [0.0047, 0.047, 0.48, 4.9], "900 K": [0.0042, 0.042, 0.42, 4.0]}, "c": {"300 K": [0.035, 0.35, 3.6, 38], "600 K": [0.037, 0.37, 3.7, 38], "900 K": [0.035, 0.35, 3.5, 34]}}, "fermi_level_below_the_valence_band_top_eV": {"300 K": [-0.14, -0.08, -0.02, 0.08], "600 K": [-0.33, -0.21, -0.09, 0.06], "900 K": [-0.54, -0.36, -0.18, 0.02]}, "conductivity_mass_in_electron_masses": {"300 K": [1.7, 1.7, 1.6, 1.6], "600 K": [1.6, 1.6, 1.6, 1.6], "900 K": [1.8, 1.8, 1.8, 1.9]}, "seebeck_mass_in_electron_masses": {"300 K": [4.3, 4.3, 4.3, 4.0], "600 K": [3.8, 3.8, 3.8, 3.6], "900 K": [3.3, 3.3, 3.3, 3.1]}, "highest_power_factor_over_relaxation_time_1e10_W_per_m_K2_s": {"300 K": 22, "600 K": 48, "900 K": 58}, "doping_at_that_power_factor_per_cm3": {"300 K": 6e+20, "600 K": 1e+21, "900 K": 1e+21}, "seebeck_coefficient_at_that_power_factor_microvolt_per_K": {"300 K": 140, "600 K": 167, "900 K": 195}, "gap_of_these_bands_eV": 1.87}, "ground_state": {"method": "r²SCAN", "program": "dft", "energy_above_hull_meV_per_atom": 0, "magnetic_order": "none"}, "notes_on_the_results": {"notes": ["The bands have a gap of 1.87 eV, against a gap of 1.87 eV without spin–orbit coupling.", "Within 0.3 eV of their top, the valence bands have maxima at the zone-boundary point k = (0.5, 0.5, 0) (one valley), at a point near k = (0, 0, 0.5) (2 valleys, 0.03 eV lower) and at Γ (one valley, 0.19 eV lower). Here k is in the reciprocal axes of the conventional cell. Valleys with a barrier of under 15 meV between them count as one.", "The highest power factor is sought among the dopings of 10¹⁷ to 10²¹ per cm³ that give the coefficient the carriers' own sign, and leave the Fermi level within 0.5 eV of the gap. At 600 and 900 K it is still rising at one of those limits."]}, "run_times": {"this_property": ["r²SCAN+SOC single point with band energies, 3 runs (12 atoms, 32 k-points): from 10 s (bands at 32 k-points) to 34 s (bands at 200 k-points) on 16 vCPUs (Intel Xeon), summing to 64 s.", "BoltzTraP2, band interpolation and Boltzmann transport (12 atoms, 10 bands, 295 irreducible k-points): 5 s on 4 vCPUs (AMD EPYC).", "BoltzTraP2, band interpolation and search for valleys (12 atoms, 10 bands, 295 irreducible k-points): 2 s on 4 vCPUs (AMD EPYC).", "Together these used 18 vCPU-minutes."]}}